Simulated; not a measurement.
{"formula": "KPuTeCl2", "space_group": "Cmcm", "property": "orbital make-up of the electronic states", "method": {"name": "r²SCAN+rVV10, with Löwdin's projections of the states", "program": "our DFT code", "known_error": "In our tests on 61 crystals, our DFT code and VASP agreed within 0.05 eV on a centre and 1 point on a share nine times in ten, but another choice of orbitals often changes a share by 10 to 60% of itself, and typically moves a centre by 0.1 eV, or by 0.3 for an early metal's d and 0.7 for a metal's p."}, "notes": ["Our DFT code projects the states on free atoms' orbitals, made orthogonal by Löwdin's method, and our own script averages over energy, so counts and shares are approximate.", "A shell's centre is the mean energy of the middle 80% of its filled states, over all its element's atoms, and its marks are the means around their 10% and 90% points. Its count includes its share of the bonds, so a formally empty shell has one too.", "In reality the 5f states of Pu are much changed by spin–orbit coupling and by correlation, which are left out, so their figures are only a rough guide.", "Densities of states are of both spins, and are converged to about 5%, except beside narrow peaks and in dips. Those at the Fermi level are averaged over about 0.1 eV, so beside a steep edge they take in its tail.", "The empty d shell of K isn't projected on, though those of Ca, Sr and Ba are. So the other atoms' figures take in part of that weight, and can read up to about a fifth higher than they would beside one of those three.", "The rest of the states lies in shells that aren't named, such as most elements' outer s, or in no orbital, as between the atoms. Most metals' empty p shells aren't projected on, so their neighbours' counts and shares take in part of that weight.", "The d shell of Pu is wide enough to take in part of the neighbours' states, so its weight in the filled states and at the Fermi level can be too high.", "These states are calculated without spin–orbit coupling, which would split Te 5p.", "The remaining notes are on the crystal's structure and ground state.", "A partly filled 5f shell has several states in r²SCAN, and a calculation can end in one that is up to 0.1 eV per atom above the lowest, with another gap and another ranking of the magnetic orders.", "DFT can miss strong correlation in the 5f bands of plutonium, so the real states at the Fermi level may be quite different.", "Without a U, r²SCAN+rVV10 can turn an insulating oxide or halide with moments into a metal.", "r²SCAN+rVV10 can give a metal moments that are too large, or that the real one lacks, and can choose the wrong order."], "caution": "Some of these results are doubtful; see the notes after them.", "structure": {"cell": {"a": 4.454, "b": 16.567, "c": 8.815}, "sites": [["K", "4c", 0, 0.279, 0.25], ["Pu", "4a", 0, 0, 0], ["Te", "4c", 0, 0.5118, 0.25], ["Cl", "8f", 0, 0.1609, 0.5281]], "relaxed_in": "r²SCAN+rVV10", "starting_structure": "a calculated one from the Alexandria database"}, "values": {"filled_shells": {"K 3p": {"electrons_per_atom": 6.0, "centre_eV": -13.82, "lower_mark_eV": -13.9, "upper_mark_eV": -13.7}, "Pu 6d": {"electrons_per_atom": 2.1, "centre_eV": null, "lower_mark_eV": null, "upper_mark_eV": -1.5}, "Pu 5f": {"electrons_per_atom": 5.3, "centre_eV": -1.35, "lower_mark_eV": -2.7, "upper_mark_eV": -0.6}, "Te 5s": {"electrons_per_atom": 1.6, "centre_eV": -10.87, "lower_mark_eV": -11.2, "upper_mark_eV": -10.5}, "Te 5p": {"electrons_per_atom": 4.4, "centre_eV": -2.38, "lower_mark_eV": -3.8, "upper_mark_eV": -1.5}, "Cl 3p": {"electrons_per_atom": 5.5, "centre_eV": -3.89, "lower_mark_eV": -4.7, "upper_mark_eV": -3.2}}, "states_at_the_fermi_level_per_eV_per_atom": 0.074, "mean_states_per_eV_per_atom_in_ranges_from_the_fermi_level": {"−1.5 to 0 eV": 0.49, "−0.3 to 0 eV": 0.036, "0 to 0.3 eV": 0.72, "0 to 1.5 eV": 0.3}, "shares_at_the_fermi_level_percent": {"Pu 5f": 93, "Pu 6d": 4, "Te 5p": 1, "Cl 3p": 1, "the rest": 1}, "states_at_the_fermi_level_per_eV_per_atom_of_its_element": {"Pu 6d": 0.015, "Pu 5f": 0.34, "Te 5s": 0.0, "Te 5p": 0.005, "Cl 3p": 0.001}}, "ground_state": {"method": "r²SCAN+rVV10", "program": "our DFT code", "energy_above_hull_meV_per_atom": 60, "magnetic_order": "ferromagnetic", "kind_of_order_is_decided_in_this_method": false}, "notes_on_the_results": {"notes": ["Part of Pu 6d lies far down, among the s bands, which pull its lower mark down to −13.2 eV, and can pull its centre too, which comes out at −4.58 eV, so neither is given as a value.", "Energies are from the Fermi level, and states are counted down to −12 eV, or −17 for K 3p, Pu 6d, Te 5s, Te 5p and Cl 3p. A shell may have gaps between its marks, so its centre is a mean and needn't be a level. Weight in a distant band can pull a mark far out, and the centre too.", "Averaged over about 0.1 eV, the curve that gives the ranges' means has 0.234 at its own Fermi level, so the figures at the Fermi level depend much on how the states are smeared and sampled.", "Within 1.5 eV of the Fermi level the density of states, per eV and atom and averaged over about 0.1 eV, is highest (1.56) at the lower end of that range. Within 1.5 eV of the Fermi level it is lowest (0.037) at −0.10 eV.", "The remaining notes are on the crystal's structure and ground state.", "The ground state's moments on plutonium are the spins alone, without the orbital moments that spin–orbit coupling brings. The real moments on plutonium, and their order, may be quite different, or they may vanish.", "The magnetic order is undecided, since the lowest states are too close to rank with confidence.", "The magnetic order is in doubt, since the runs that ranked the orders may have filled the orbitals differently.", "Spin–orbit coupling takes the ground state's density of states at the Fermi level from 0.07 to 0.27 per eV per atom."]}, "run_times": {"this_property": ["Our DFT code, r²SCAN+rVV10 single point with density of states (10 atoms, 196 k-points, 1,800-point k-mesh for the density of states, spin-polarised): 4.4 min on 16 vCPUs (Intel Xeon)."]}}